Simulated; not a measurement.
{"formula": "Cr2O3", "space_group": "R-3c", "property": "a magnetic insulator's quasiparticle gap, and each spin's band edges", "method": {"name": "spin-polarised G₀W₀, starting from the crystal as relaxed in r²SCAN+U (U = 1 eV on Cr)", "program": "VASP 6.6.1; our DFT code", "settings": {"start": "r²SCAN+U"}, "as_run": ["G₀W₀ from r²SCAN+U, by VASP, on its structure and magnetic order from r²SCAN+U, with the screening's full dependence on frequency and without spin–orbit coupling or phonons. The start has a U of 1 eV on Cr, on which the result depends. G₀W₀'s self-energy takes that term's place.", "The shifts are those of like states in PBEsol+U, at the edges' k-points and others near them in energy. They are found in a fixed potential, so any reordering of the d orbitals is left out."], "by_quantity": ["band gap, least direct gap: G₀W₀ from r²SCAN+U", "band gap: G₀W₀ from r²SCAN+U with spin–orbit coupling"], "spin_orbit_shift_from": {"band gap": "PBEsol+U"}, "in_general": "One step of many-body perturbation theory corrects each spin's band edges, in the ground state's magnetic order. Multiplets and phonons are left out, as is spin–orbit coupling unless named. Against 15 magnets' measured, mostly optical gaps, G₀W₀ from r²SCAN missed by 0.35 eV on average. From HSE06 it was near for Mn²⁺, and otherwise 0.8–1.8 eV too wide. In one more, nearly gapless in r²SCAN, both were far too narrow. VASP calculates every self-energy. Our own scripts extrapolate its results in mesh and basis, carry the basis's effect from state to state by a fit, interpolate between k-points, and add spin–orbit shifts from r²SCAN+U, or else PBEsol+U.", "caveats": ["In tests on several magnets, a second GW code with other pseudopotentials gave gaps up to 0.6 eV wider or narrower, which the stated numerical error doesn't cover."]}, "notes": ["G₀W₀ from r²SCAN+U, by VASP, on its structure and magnetic order from r²SCAN+U, with the screening's full dependence on frequency and without spin–orbit coupling or phonons. The start has a U of 1 eV on Cr, on which the result depends. G₀W₀'s self-energy takes that term's place."], "values": {"band_gap_by_G₀W₀_from_r²SCAN+U_in_eV": 3.9, "least_direct_gap_within_one_spin_by_G₀W₀_from_r²SCAN+U_in_eV": 3.94, "splitting_of_the_conduction_edge_between_the_spins_by_G₀W₀_from_r²SCAN+U_in_eV": 0, "splitting_of_the_valence_edge_between_the_spins_by_G₀W₀_from_r²SCAN+U_in_eV": 0, "edges_in_opposite_spins_by_G₀W₀_from_r²SCAN+U": false, "band_gap_of_the_r²SCAN+U_run_from_which_G₀W₀_starts_in_eV": 3.1, "margin_from_the_conduction_edge_up_to_the_lowest_empty_d_level_by_G₀W₀_from_r²SCAN+U_in_eV": 0, "band_gap_by_G₀W₀_from_r²SCAN+U_with_spin–orbit_coupling_in_eV": 3.89, "splitting_of_the_conduction_edge_between_the_spins_by_G₀W₀_from_r²SCAN+U_with_spin–orbit_coupling_in_eV": 0, "margin_from_the_conduction_edge_up_to_the_lowest_empty_d_level_by_G₀W₀_from_r²SCAN+U_with_spin–orbit_coupling_in_eV": 0}, "structure": {"cell": {"a": 4.966, "c": 13.635}, "sites": [["Cr", "12c", 0, 0, 0.1525], ["O", "18e", 0.3057, 0, 0.25]], "relaxed_in": "r²SCAN+U (U = 1 eV on Cr)", "starting_structure": "a measured one from the Crystallography Open Database"}, "notes_on_the_results": {"notes": ["Band gap by G₀W₀: 3.90 eV, indirect, from a point near k = (0.18, 0.18, 0) to the zone-boundary point k = (0, 0.5, 1). The least direct gap is 3.94 eV, at the zone-boundary point k = (0, 0.5, 1). Other k-points, in another valley or along a flat band, lie so near an edge in energy that whether the gap is direct is too close to tell. Here k is in the reciprocal axes of the conventional cell.", "By their charge within the atoms' spheres, at the nearest k-points that were calculated, the states at the top are 67% Cr d and 23% O p, and those at the bottom 82% Cr d. In these runs r²SCAN+U's own gap is 3.10 eV. The electrons' permittivity ε∞, in the RPA on r²SCAN+U's orbitals, is 5.6 on the finest mesh. The quasiparticles' weights Z are 0.72 at the top and 0.71 at the bottom.", "Convergence: meshes of 8 and 16 k-points, with the screening and the empty bands cut off at 100 eV, put the two edge states 4.21 eV apart. Extrapolating the mesh changes that by −0.01 eV, and extrapolating the basis by −0.30 eV. These steps are numerical, and only their sum is G₀W₀'s gap. The basis's effect was found on a coarse mesh, with cutoffs of up to 400 eV, and carried to these states by a fit on their orbitals. The gap's numerical error is about ±0.08 eV, mostly from the basis.", "With spin–orbit coupling and the spins along c, the gap is 3.89 eV. The shifts are those of like states in PBEsol+U, at the edges' k-points and others near them in energy. They are found in a fixed potential, so any reordering of the d orbitals is left out. Self-consistent r²SCAN+U was tried first, but didn't finish, or didn't reach this state or find its like levels."], "on_the_method": {"caveats": ["The gap's numerical error is about ±0.08 eV, mostly from the basis."], "uncertainty_of_the_calculation": {"band gap": "0.08 eV"}}}, "run_times": {"this_calculation": ["Our DFT code, r²SCAN+U single point with band energies (10 atoms, 432 k-points, bands at 2 k-points, spin-polarised): 36 s on 4 vCPUs (Intel Xeon)."]}}